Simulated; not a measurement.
{"property": "core-level binding energies and their shifts (XPS)", "surface": "bare CoSi₂(111), ending in a Si–Co–Si trilayer", "species": "NbCl5 (niobium pentachloride), after a reaction on the surface. It is split into Cl3Nb (bonded to the surface's Co and Si) and 2 × Cl (bonded to the surface's Si). Within the adsorbate 2 Nb–Cl bonds opened.", "structure_from": "r²SCAN+rVV10 in our DFT code relaxed it, after a search with a learned potential. That search was for the whole adsorbate and met this product on the way, so other products may lie lower, and the barrier to it wasn't calculated. In that functional it lies at -3.08 eV from the clean slab and the free adsorbate.", "series": ["Core levels of the products of the adsorption of the compounds MCl5 on bare CoSi₂(111), ending in a Si–Co–Si trilayer, changing the central atom M", "Core levels of the products of the adsorption of NbCl5 on bare silicides and aluminides, changing the compound"], "slab": "The slab was cut from the bulk crystal, with 3 Si–Co–Si trilayers. The lowest is held at the bulk's places. Here its cell has 54 Si, 27 Co, Nb and 5 Cl in all, on 1.10 nm², which makes 0.91 of the added species per nm².", "definition": "A binding energy is the energy that takes one electron out of that atom's core shell, with the other electrons relaxed and the nuclei held, as in the main line of an X-ray photoelectron spectrum (XPS). It counts from the Fermi level. For a shift from a gas, the clean face's work function is added. A shift is this line less the other, so that a positive one is a higher binding energy. Its initial-state part is the change in the depth of the shell's Kohn–Sham level without a hole, and its final-state part is the rest, which is negative where the hole is better screened. Satellites, multiplets and vibrations are left out.", "method": "Plane-wave PAW DFT in VASP 6.6.1, in r²SCAN, RPBE and PBEsol, all on that one structure, with a cutoff of 450 eV, real-space projectors, Gaussian smearing of 0.15 eV, a shifted 3×3 mesh, and the Coulomb kernel cut off across the vacuum. The PAW files are Si_GW, Co, Nb_sv and Cl_GW. Each energy is the difference of two self-consistent total energies, with and without the hole (ΔSCF). The hole is spherical and has no spin, and the rest of the core is frozen. The runs have no spin. The electron goes to the Fermi level. Our own classical correction, for a charge and its mirror image with the calculated dipole, takes out the repulsion of the hole's periodic images. Charges are Bader's, from critic2, and count the hole's own. They're only a rough guide to a shift, since a hole makes its atom's basin swell, and the border between two atoms of one element moves easily. So a species' gain of Bader electrons overstates what the hole draws from the slab, most of all where its atom is bonded to the surface. A bond here is a distance within about 0.4 Å of the sum of two covalent radii.", "scale": "The calculation gives only differences, so each functional is made to match one measured line of each element, which no shift depends on: Nb 3d5/2 at 202.3 eV from the Fermi level in niobium (as given by the X-Ray Data Booklet); Cl 2p3/2 at 207.39 eV in HCl gas (as given by Beach, 1985); Si 2p3/2 at 107.1 eV in SiH4 gas (our estimate from the 107.3 eV that Ozaki et al., 2016 give for Si 2p, which we take for the doublet's centre); Co 2p3/2 at 778.06 eV from the Fermi level in CoTe₂ (as given by Shelke et al., 2025).", "known_errors": "Our lab check was on faces of metals, clean and with atoms or small molecules. r²SCAN missed 19 measured shifts of the substrate's own top atoms by 0.07 eV on average, or 20% of their mean size (RPBE by 0.06 eV and PBEsol by 0.06 eV), and by 0.1 at most, and had the right sign in 15 of the 15 of 0.2 eV or more. It missed 34 binding energies by 0.20 eV on average, or 0.05% (RPBE by 0.26 eV and PBEsol by 0.27 eV), and by 0.7 at most. In a change of those from one species or surface to another it missed by 0.29 eV, or 23% of the changes' mean size. That met our own marks. It had no case like this one, with such a species on this sort of substrate, so these values' errors may be larger. A transition metal's own line in a compound is less sure: r²SCAN missed 6 measured shifts of Ti, Cr, Fe and Co between gases by 0.45 eV on average, or 18% (HSE06 by 0.30 eV). The scale of Nb and Co is set in a metallic crystal, and carries over to other materials less well. On such scales r²SCAN's binding energies of gases were off from measurements by -0.1 to +0.1 eV for Sn, -1.2 to -0.3 eV for Ti, -1.1 to -0.3 eV for Cr, +0.3 to +0.4 eV for Fe and +0.2 to +0.9 eV for Co (at most 0.3%), and no other element was tested. A distance between such a line and another element's has that error too, and shifts between like compounds should be surer. On the molecules by which we chose the PAW files, r²SCAN's shifts differed on average from those of all-electron PySCF, whose whole core relaxes, by 0.12 eV for Nb (5%; 2 molecules; 0.08 eV in the final-state part alone), 0.09 eV for Cl (3%; 7 molecules; 0.03 eV in the final-state part alone), 0.18 eV for Si (7%; 6 molecules; 0.11 eV in the final-state part alone) and 0.04 eV for Co (5%; 2 molecules; 0.17 eV in the final-state part alone). In tests on Al, Cu or Ru, a line moved by 0.02 eV on average and 0.07 at most with the holes twice as far apart, at the same coverage (6 holes, in PBEsol); by 0.01 eV on average and 0.02 at most with a finer k-mesh (6 holes, in PBEsol); by 0.04 eV on average and 0.14 at most with a cutoff of 600 eV and exact projectors (6 holes, in r²SCAN). At the top of a tall species the holes' distance moved one by 0.11 eV. No thicker slab of a metal was tested. No shift of a surface species from a free molecule was checked against measurements, and such a one also has the error of the face's vacuum level. The lines are for this coverage, and include the field of the species in the other cells. In three PBEsol tests outside metals, a quarter of the coverage moved a line by 0.14 to 0.37 eV, or 14 to 27% of the species' change to the vacuum level. A line also depends on its structure: bonds 0.02 Å shorter moved one molecule's Hf 4f by 0.22 eV.", "not_calculated": "The lines of 1 further sort of atom in or beside the species.", "substrate": {"about": "Its own lines are of a hole in a supercell of 81 atoms of the bulk crystal, at the slab's calculated lattice. The scales' crystals have lattices of their own, so even a pure metal's line can differ a little from the one that sets its scale.", "binding_energy_eV": {"Co 2p3/2": {"r²SCAN": 778.54, "RPBE": 778.61, "PBEsol": 778.59}, "Si 2p3/2": {"r²SCAN": 99.39, "RPBE": 99.5, "PBEsol": 99.58}}, "clean_face's_work_function_eV": {"r²SCAN": 5.29, "RPBE": 5.06, "PBEsol": 5.2}, "work_function_with_the_species_in_r²SCAN_eV": 5.56}, "lines": [{"line": "Nb 3d5/2", "atom": "Nb1", "which_is": "Nb in Cl3Nb, bonded to 3 Cl, and to 4 Si and 3 Co of the surface", "atoms_like_it_with_itself": 1, "bond_lengths_ang": {"Cl": [2.33, 2.67, 2.67], "surface Si": [2.46, 2.64, 2.65, 2.77], "surface Co": [2.66, 2.68, 2.96]}, "height_over_the_clean_face's_outermost_heavy_atom_ang": 1.2, "binding_energy_eV": {"r²SCAN": 203.84, "RPBE": 203.68, "PBEsol": 203.65}, "shifts": [{"from": "free NbCl5's Nb bonded to 5 Cl", "eV": {"r²SCAN": -5.58, "RPBE": -5.44, "PBEsol": -5.28}, "initial-state_part_in_r²SCAN_eV": -2.35, "final-state_part_in_r²SCAN_eV": -3.23}], "in_r²SCAN": {"bader_charge_without_and_with_the_hole_e": [1.51, 0.99], "species'_gain_of_bader_electrons_with_the_hole": 1.44, "correction_for_the_hole's_images_already_included_eV": 0.0}}, {"line": "Cl 2p3/2", "atom": "Cl2", "which_is": "Cl, bonded to Si of the surface", "atoms_like_it_with_itself": 2, "bond_lengths_ang": {"surface Si": [2.07]}, "height_over_the_clean_face's_outermost_heavy_atom_ang": 2.0, "binding_energy_eV": {"r²SCAN": 198.23, "RPBE": 198.26, "PBEsol": 198.3}, "shifts": [{"from": "free NbCl5's Cl bonded to Nb (the mean of 5 such atoms, at 205.83 eV in r²SCAN, which lie from 205.43 to 206.10)", "eV": {"r²SCAN": -2.31, "RPBE": -2.4, "PBEsol": -2.34}, "initial-state_part_in_r²SCAN_eV": -0.27, "final-state_part_in_r²SCAN_eV": -2.04}], "in_r²SCAN": {"bader_charge_without_and_with_the_hole_e": [-0.71, -0.06], "species'_gain_of_bader_electrons_with_the_hole": 0.48, "correction_for_the_hole's_images_already_included_eV": -0.01}}, {"line": "Cl 2p3/2", "atom": "Cl3", "which_is": "Cl in Cl3Nb, bonded to Nb, and to Si of the surface", "atoms_like_it_with_itself": 2, "bond_lengths_ang": {"Nb": [2.67], "surface Si": [2.19]}, "height_over_the_clean_face's_outermost_heavy_atom_ang": 2.2, "binding_energy_eV": {"r²SCAN": 198.49, "RPBE": 198.52, "PBEsol": 198.57}, "shifts": [{"from": "free NbCl5's Cl bonded to Nb (the mean of 5 such atoms, at 205.83 eV in r²SCAN, which lie from 205.43 to 206.10)", "eV": {"r²SCAN": -2.05, "RPBE": -2.14, "PBEsol": -2.07}, "initial-state_part_in_r²SCAN_eV": 0.23, "final-state_part_in_r²SCAN_eV": -2.28}], "in_r²SCAN": {"bader_charge_without_and_with_the_hole_e": [-0.68, -0.08], "species'_gain_of_bader_electrons_with_the_hole": 0.62, "correction_for_the_hole's_images_already_included_eV": -0.01}}, {"line": "Cl 2p3/2", "atom": "Cl4", "which_is": "Cl in Cl3Nb, bonded to Nb", "atoms_like_it_with_itself": 1, "bond_lengths_ang": {"Nb": [2.33]}, "height_over_the_clean_face's_outermost_heavy_atom_ang": 3.3, "binding_energy_eV": {"r²SCAN": 197.63, "RPBE": 197.72, "PBEsol": 197.77}, "shifts": [{"from": "free NbCl5's Cl bonded to Nb (the mean of 5 such atoms, at 205.83 eV in r²SCAN, which lie from 205.43 to 206.10)", "eV": {"r²SCAN": -2.91, "RPBE": -2.94, "PBEsol": -2.87}, "initial-state_part_in_r²SCAN_eV": -0.89, "final-state_part_in_r²SCAN_eV": -2.02}], "in_r²SCAN": {"bader_charge_without_and_with_the_hole_e": [-0.54, 0.03], "species'_gain_of_bader_electrons_with_the_hole": 0.79, "correction_for_the_hole's_images_already_included_eV": -0.06}}, {"line": "Si 2p3/2", "atom": "Si5", "which_is": "surface Si bonded to 3 Co and 2 Si, and to Cl and Nb of the species", "atoms_like_it_with_itself": 2, "bond_lengths_ang": {"Co": [2.22, 2.29, 2.3], "Si": [2.53, 2.55], "species Cl": [2.18], "species Nb": [2.64]}, "height_over_the_clean_face's_outermost_heavy_atom_ang": 0.0, "binding_energy_eV": {"r²SCAN": 99.62, "RPBE": 99.67, "PBEsol": 99.76}, "shifts": [{"from": "the substrate's own line", "eV": {"r²SCAN": 0.23, "RPBE": 0.18, "PBEsol": 0.18}, "initial-state_part_in_r²SCAN_eV": 0.18, "final-state_part_in_r²SCAN_eV": 0.05}], "in_r²SCAN": {"bader_charge_without_and_with_the_hole_e": [0.76, -0.13], "correction_for_the_hole's_images_already_included_eV": 0.0}}, {"line": "Co 2p3/2", "atom": "Co6", "which_is": "surface Co bonded to 7 Si, and to Nb of the species", "atoms_like_it_with_itself": 3, "bond_lengths_ang": {"Si": "2.28 to 2.36", "species Nb": [2.66]}, "height_over_the_clean_face's_outermost_heavy_atom_ang": -0.6, "binding_energy_eV": {"r²SCAN": 778.39, "RPBE": 778.45, "PBEsol": 778.44}, "shifts": [{"from": "the substrate's own line", "eV": {"r²SCAN": -0.15, "RPBE": -0.16, "PBEsol": -0.15}, "initial-state_part_in_r²SCAN_eV": 0.02, "final-state_part_in_r²SCAN_eV": -0.17}], "in_r²SCAN": {"bader_charge_without_and_with_the_hole_e": [-0.99, -0.72], "range_of_the_like_atoms'_initial-state_shifts_from_this_one_eV": [-0.15, 0.09], "correction_for_the_hole's_images_already_included_eV": 0.0}}, {"line": "Si 2p3/2", "atom": "Si7", "which_is": "surface Si bonded to 4 Co and 2 Si, and to Nb of the species", "atoms_like_it_with_itself": 1, "bond_lengths_ang": {"Co": [2.2, 2.26, 2.28, 2.29], "Si": [2.53, 2.58], "species Nb": [2.77]}, "height_over_the_clean_face's_outermost_heavy_atom_ang": -1.6, "binding_energy_eV": {"r²SCAN": 99.32, "RPBE": 99.43, "PBEsol": 99.5}, "shifts": [{"from": "the substrate's own line", "eV": {"r²SCAN": -0.07, "RPBE": -0.07, "PBEsol": -0.08}, "initial-state_part_in_r²SCAN_eV": 0.0, "final-state_part_in_r²SCAN_eV": -0.07}], "in_r²SCAN": {"bader_charge_without_and_with_the_hole_e": [0.64, -0.43], "correction_for_the_hole's_images_already_included_eV": 0.0}}, {"line": "Si 2p3/2", "atom": "Si8", "which_is": "surface Si bonded to 3 Co and 3 Si, and to Cl of the species", "atoms_like_it_with_itself": 2, "bond_lengths_ang": {"Co": [2.3, 2.31, 2.32], "Si": [2.51, 2.55, 2.57], "species Cl": [2.07]}, "height_over_the_clean_face's_outermost_heavy_atom_ang": -0.1, "binding_energy_eV": {"r²SCAN": 99.73, "RPBE": 99.79, "PBEsol": 99.87}, "shifts": [{"from": "the substrate's own line", "eV": {"r²SCAN": 0.34, "RPBE": 0.29, "PBEsol": 0.3}, "initial-state_part_in_r²SCAN_eV": 0.33, "final-state_part_in_r²SCAN_eV": 0.01}], "in_r²SCAN": {"bader_charge_without_and_with_the_hole_e": [0.99, 0.07], "correction_for_the_hole's_images_already_included_eV": 0.0}}], "agreement_of_the_functionals": {"shifts_whose_sign_they_agree_on": 7, "shifts_whose_sign_they_disagree_on": 0, "other_shifts_within_0.1_eV_of_zero_in_one_or_more": 1, "their_mean_span": "0.08 eV, or 5% of the shifts' mean size"}, "clean_face's_top_atoms'_binding_energies_in_r²SCAN_eV": ["Si bonded to 3 Co and 3 Si, 0.0 Å deep: 98.54", "Co bonded to 7 Si, 0.7 Å deep: 778.24", "Si bonded to 4 Co and 3 Si, 1.4 Å deep: 99.23", "Si bonded to 4 Co, 2.9 Å deep: 99.33"], "structure": {"about": "In Å, with z along the outward normal. The atoms with lines are numbered, and the rest of the species and the slab's nearest atoms follow.", "cell_ang": [[11.259, 0.0, 0.0], [-5.629, 9.75, 0.0], [0.0, 0.0, 21.0]], "atoms": ["Nb1 0.00 0.00 0.00", "Cl2 0.00 4.62 0.78", "Cl3 1.91 1.56 1.03", "Cl4 -0.01 -1.03 2.09", "Si5 -1.95 1.34 -1.18", "Co6 -1.76 -0.87 -1.80", "Si7 0.04 0.13 -2.77", "Si8 1.92 7.74 -1.27", "Cl 1.76 7.77 0.80", "Cl -1.95 1.52 1.00", "Si 0.03 4.48 -1.29", "Si 1.98 1.34 -1.15", "Co 0.02 0.14 -4.97", "Co -3.75 2.33 -2.01", "Co 0.01 2.24 -1.95", "Co 1.83 -0.87 -1.75", "Co 1.91 5.58 -2.04", "Si -3.68 0.12 -2.59", "Co 0.00 8.84 -1.96", "Si -1.83 -3.04 -2.65", "Si 0.02 -2.21 -1.09", "Si -1.86 -0.92 -4.16", "Si 1.89 -0.93 -4.14", "Si -1.83 3.41 -2.62", "Si 0.00 6.67 -2.61", "Si 0.02 2.33 -4.23", "Co -1.89 5.59 -1.95"]}, "run_times": ["the ground state of a slab in VASP, in PBEsol and then RPBE and then r²SCAN (87 atoms): 1,159 s on 16 vCPUs (Intel Xeon).", "a core hole of a slab in VASP, in PBEsol and then RPBE and then r²SCAN, 8 runs (87 atoms): 1,072 to 2,564 s each on 16 vCPUs (AMD EPYC, Intel Xeon)."]}